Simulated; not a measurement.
{"formula": "SrTeSe2", "space_group": "P1", "property": "band gap", "method": {"name": "HSE06, without phonons or spin–orbit coupling, but for the values that name the coupling", "program": "dft", "known_error": "In our tests on 27 semiconductors to which it gave under 1 eV, HSE06 missed the measured gap by 0.2 eV on average."}, "notes": ["HSE06's band edges were sought on its k-mesh, at points where the ground state's bands lie at or near their edges, and where its own levels pointed to a narrower gap. So a place that symmetry doesn't fix is usually taken from those bands, and is only rough.", "The change that spin–orbit coupling makes to the gap is from HSE06 made self-consistent with it.", "In our tests on 16 gaps under 4 eV, HSE06 with the coupling was 0.2 eV narrower than measured on average, and it can be 1 eV narrower in an ionic crystal.", "Coordinates of k are in the reciprocal axes of the conventional cell."], "values": {"band_gap_eV": 0.89, "gap_type": "indirect", "valence_top_at": "near k = (0.17, 0.47, 0.57)", "conduction_bottom_at": "Γ", "least_direct_gap_eV": 1.16, "least_direct_gap_at": "Γ", "band_gap_with_spin_orbit_eV": 0.81, "least_direct_gap_with_spin_orbit_eV": 1.14}, "structure": {"cell": {"a": 4.307, "b": 7.405, "c": 7.822, "alpha": 89.13, "beta": 72.47, "gamma": 85.74}, "sites": [["Sr", "1a", 0, 0, 0], ["Sr", "1a", 0.1946, 0.4935, 0.5734], ["Te", "1a", 0.5995, 0.043, 0.5401], ["Te", "1a", 0.7238, 0.5649, 0.0731], ["Se", "1a", 0.3673, 0.8219, 0.2735], ["Se", "1a", 0.5665, 0.7564, 0.7433], ["Se", "1a", 0.5929, 0.2614, 0.8081], ["Se", "1a", 0.8794, 0.3356, 0.2922]], "relaxed_in": "r²SCAN+rVV10", "starting_structure": "a calculated one from the Alexandria database"}, "ground_state": {"method": "r²SCAN+rVV10", "program": "dft", "energy_above_hull_meV_per_atom": 68, "band_gap_eV": 0.54, "band_gap_with_spin_orbit_eV": 0.45, "magnetic_order": "none"}, "run_times": {"this_property": ["HSE06 single point with band energies (8 atoms, 72 k-points, bands at 9 k-points): 39 s on 16 vCPUs (Intel Xeon).", "HSE06 single point with band energies, 3 runs (8 atoms): from 24 s (16 k-points, bands at 3 k-points) to 82 s (72 k-points, bands at 3 k-points) on 16 vCPUs (Intel Xeon), summing to 2.4 min.", "HSE06+SOC single point with band energies (8 atoms, 16 k-points, bands at 2 k-points): 8.4 min on 16 vCPUs (Intel Xeon).", "Together these used 3.1 vCPU-hours."]}}